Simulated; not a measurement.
{"series": "Ions by the loss of OH from MEt2(OH), in the gas", "what_changes": "the central atom, M", "about": "These values are gathered from the members' own records, and the series may have further members that aren't given here. A pair of members is compared in the methods that have both. The methods disagree on it if two put it in opposite orders, each by more than any stated margin, and it's otherwise too close to tell if one is within that margin. Signs are counted likewise. A percentage is null where the mean size is within the margin. Agreement between methods doesn't show that they're right.", "quantities": [{"quantity": "the threshold at 0 K of dissociative attachment, with the electron on what is lost, in eV", "methods_and_checks": ["A threshold is the least energy that an electron has to bring for the parts at rest, with no barrier or resonance calculated, and a negative one means that the step gives out energy. Single points in PySCF, in a triple-zeta basis with diffuse functions (quadruple zeta for CCSD(T)), on ωB97X-D3(BJ) structures, with a shared spin–orbit shift and, unless the value is vertical, zero-point energy. A member may never have been made. Each ion has the lowest form that any start reached. Other isomers weren't searched for, and may lie lower. Thresholds of attachment aren't checked against measurements."], "members": [{"member": "e⁻ + ScEt2(OH) → ScEt2 + OH⁻", "note": "ScEt2(OH) has 2 further Sc–C contacts at a bonding distance (2.58 Å) and 2 further Sc–H contacts at a bonding distance (2.21 Å).", "ωB97M-V": 3.98, "PBE0-D3(BJ)": 3.91, "r²SCAN-D4": 4.0, "B2GP-PLYP-D3(BJ)": 4.0, "CCSD(T)": 4.09}, {"member": "e⁻ + YEt2(OH) → YEt2 + OH⁻", "note": "YEt2(OH) has 2 further Y–C contacts at a bonding distance (2.73 Å) and 2 further Y–H contacts at a bonding distance (2.36 Å). YEt2 has 2 further Y–C contacts at a bonding distance (2.75 Å) and 2 further Y–H contacts at a bonding distance (2.38 Å).", "ωB97M-V": 3.91, "PBE0-D3(BJ)": 3.76, "r²SCAN-D4": 3.77, "B2GP-PLYP-D3(BJ)": 3.83, "CCSD(T)": 3.84}, {"member": "e⁻ + LaEt2(OH) → LaEt2 + OH⁻", "note": "LaEt2(OH) has 2 further La–C contacts at a bonding distance (2.91, 2.92 Å) and 2 further La–H contacts at a bonding distance (2.51 Å). LaEt2 has 2 further La–C contacts at a bonding distance (2.89 Å) and 2 further La–H contacts at a bonding distance (2.51 Å).", "ωB97M-V": 3.77, "PBE0-D3(BJ)": 3.6, "r²SCAN-D4": 3.57, "B2GP-PLYP-D3(BJ)": 3.62, "CCSD(T)": 3.6}], "agreement": {"margin": 0.05, "all methods": {"on_each_member's_sign": {"agree": 3, "disagree": 0}, "on_each_pair's_order": {"agree": 3, "disagree": 0}}, "PBE0-D3(BJ) against ωB97M-V": {"on_each_member's_sign": {"agree": 3, "disagree": 0}, "on_each_pair's_order": {"agree": 3, "disagree": 0}, "mean_difference": -0.13, "mean_absolute_difference_as_percent_of_the_mean_size": 3.3, "mean_absolute_difference_in_changes_between_members_as_percent_of_their_mean_size": 47.6}, "r²SCAN-D4 against ωB97M-V": {"on_each_member's_sign": {"agree": 3, "disagree": 0}, "on_each_pair's_order": {"agree": 3, "disagree": 0}, "mean_difference": -0.107, "mean_absolute_difference_as_percent_of_the_mean_size": 3.1, "mean_absolute_difference_in_changes_between_members_as_percent_of_their_mean_size": 104.8}, "B2GP-PLYP-D3(BJ) against ωB97M-V": {"on_each_member's_sign": {"agree": 3, "disagree": 0}, "on_each_pair's_order": {"agree": 3, "disagree": 0}, "mean_difference": -0.07, "mean_absolute_difference_as_percent_of_the_mean_size": 2.1, "mean_absolute_difference_in_changes_between_members_as_percent_of_their_mean_size": 81.0}, "CCSD(T) against ωB97M-V": {"on_each_member's_sign": {"agree": 3, "disagree": 0}, "on_each_pair's_order": {"agree": 3, "disagree": 0}, "mean_difference": -0.0433, "mean_absolute_difference_as_percent_of_the_mean_size": 3.0, "mean_absolute_difference_in_changes_between_members_as_percent_of_their_mean_size": 133.3}}}, {"quantity": "the threshold at 0 K of dissociative ionisation, in eV", "methods_and_checks": ["A threshold is the least energy that an electron has to bring for the parts at rest, with no barrier or resonance calculated, and a negative one means that the step gives out energy. Single points in PySCF, in a triple-zeta basis with diffuse functions (quadruple zeta for CCSD(T)), on ωB97X-D3(BJ) structures, with a shared spin–orbit shift and, unless the value is vertical, zero-point energy. A member may never have been made. Each ion has the lowest form that any start reached. Other isomers weren't searched for, and may lie lower. The check that follows covers only the members that are marked as within it. On 16 measured thresholds of dissociative ionisation (of halomethanes, three hydrides and three carbonyls), ωB97M-V is off by a mean of 0.25 eV (2.1%), which passes the limit of 3% that was set beforehand, as do its trends."], "members": [{"member": "e⁻ + ScEt2(OH) → ScEt2⁺ (rearranged) + OH + 2 e⁻", "note": "ScEt2(OH) has 2 further Sc–C contacts at a bonding distance (2.58 Å) and 2 further Sc–H contacts at a bonding distance (2.21 Å). ScEt2⁺ has 2 new Sc–C contacts at a bonding distance (2.35 Å). So this value isn't comparable with an intact ion's.", "ωB97M-V": 10.93, "PBE0-D3(BJ)": 10.76, "r²SCAN-D4": 10.76, "B2GP-PLYP-D3(BJ)": 11.01, "CCSD(T)": 11.12}, {"member": "e⁻ + YEt2(OH) → YEt2⁺ + OH + 2 e⁻", "note": "YEt2(OH) has 2 further Y–C contacts at a bonding distance (2.73 Å) and 2 further Y–H contacts at a bonding distance (2.36 Å).", "ωB97M-V": 10.68, "PBE0-D3(BJ)": 10.46, "r²SCAN-D4": 10.46, "B2GP-PLYP-D3(BJ)": 10.68, "CCSD(T)": 10.77}, {"member": "e⁻ + LaEt2(OH) → LaEt2⁺ + OH + 2 e⁻", "note": "LaEt2(OH) has 2 further La–C contacts at a bonding distance (2.91, 2.92 Å) and 2 further La–H contacts at a bonding distance (2.51 Å).", "ωB97M-V": 10.02, "PBE0-D3(BJ)": 9.81, "r²SCAN-D4": 9.83, "B2GP-PLYP-D3(BJ)": 10.0, "CCSD(T)": 10.04}], "agreement": {"margin": 0.05, "all methods": {"on_each_member's_sign": {"agree": 3, "disagree": 0}, "on_each_pair's_order": {"agree": 3, "disagree": 0}}, "PBE0-D3(BJ) against ωB97M-V": {"on_each_member's_sign": {"agree": 3, "disagree": 0}, "on_each_pair's_order": {"agree": 3, "disagree": 0}, "mean_difference": -0.2, "mean_absolute_difference_as_percent_of_the_mean_size": 1.9, "mean_absolute_difference_in_changes_between_members_as_percent_of_their_mean_size": 5.5}, "r²SCAN-D4 against ωB97M-V": {"on_each_member's_sign": {"agree": 3, "disagree": 0}, "on_each_pair's_order": {"agree": 3, "disagree": 0}, "mean_difference": -0.193, "mean_absolute_difference_as_percent_of_the_mean_size": 1.8, "mean_absolute_difference_in_changes_between_members_as_percent_of_their_mean_size": 5.5}, "B2GP-PLYP-D3(BJ) against ωB97M-V": {"on_each_member's_sign": {"agree": 3, "disagree": 0}, "on_each_pair's_order": {"agree": 3, "disagree": 0}, "mean_difference": 0.02, "mean_absolute_difference_as_percent_of_the_mean_size": 0.3, "mean_absolute_difference_in_changes_between_members_as_percent_of_their_mean_size": 11.0}, "CCSD(T) against ωB97M-V": {"on_each_member's_sign": {"agree": 3, "disagree": 0}, "on_each_pair's_order": {"agree": 3, "disagree": 0}, "mean_difference": 0.1, "mean_absolute_difference_as_percent_of_the_mean_size": 0.9, "mean_absolute_difference_in_changes_between_members_as_percent_of_their_mean_size": 18.7}}}, {"quantity": "the threshold at 0 K of dissociative attachment, with the electron on what remains, in eV", "methods_and_checks": ["A threshold is the least energy that an electron has to bring for the parts at rest, with no barrier or resonance calculated, and a negative one means that the step gives out energy. Single points in PySCF, in a triple-zeta basis with diffuse functions (quadruple zeta for CCSD(T)), on ωB97X-D3(BJ) structures, with a shared spin–orbit shift and, unless the value is vertical, zero-point energy. A member may never have been made. Each ion has the lowest form that any start reached. Other isomers weren't searched for, and may lie lower. Thresholds of attachment aren't checked against measurements."], "members": [{"member": "e⁻ + ScEt2(OH) → ScEt2⁻ + OH", "note": "ScEt2(OH) has 2 further Sc–C contacts at a bonding distance (2.58 Å) and 2 further Sc–H contacts at a bonding distance (2.21 Å). In the reference determinant of CCSD(T), ScEt2⁻ is a mixture of spins (⟨S²⟩ is 0.40, against 0.00 for a pure singlet), which makes CCSD(T) less sure.", "ωB97M-V": 4.93, "PBE0-D3(BJ)": 4.83, "r²SCAN-D4": 4.88, "B2GP-PLYP-D3(BJ)": 4.96, "CCSD(T)": 4.91}, {"member": "e⁻ + YEt2(OH) → YEt2⁻ (rearranged) + OH", "note": "YEt2(OH) has 2 further Y–C contacts at a bonding distance (2.73 Å) and 2 further Y–H contacts at a bonding distance (2.36 Å). YEt2⁻ has 2 stretched or broken Y–H bonds (3.64 Å). So this value isn't comparable with an intact ion's.", "ωB97M-V": 4.81, "PBE0-D3(BJ)": 4.64, "r²SCAN-D4": 4.79, "B2GP-PLYP-D3(BJ)": 4.73, "CCSD(T)": 4.59}, {"member": "e⁻ + LaEt2(OH) → LaEt2⁻ (rearranged) + OH", "note": "LaEt2(OH) has 2 further La–C contacts at a bonding distance (2.91, 2.92 Å) and 2 further La–H contacts at a bonding distance (2.51 Å). LaEt2⁻ has 1 stretched or broken La–H bond (3.63 Å). So this value isn't comparable with an intact ion's.", "ωB97M-V": 4.87, "PBE0-D3(BJ)": 4.67, "r²SCAN-D4": 4.66, "B2GP-PLYP-D3(BJ)": 4.76, "CCSD(T)": 4.58}], "agreement": {"margin": 0.05, "all methods": {"on_each_member's_sign": {"agree": 3, "disagree": 0}, "on_each_pair's_order": {"agree": 2, "disagree": 1}}, "PBE0-D3(BJ) against ωB97M-V": {"on_each_member's_sign": {"agree": 3, "disagree": 0}, "on_each_pair's_order": {"agree": 2, "disagree": 0, "too_close_to_tell": 1}, "mean_difference": -0.157, "mean_absolute_difference_as_percent_of_the_mean_size": 3.2, "mean_absolute_difference_in_changes_between_members_as_percent_of_their_mean_size": 83.3}, "r²SCAN-D4 against ωB97M-V": {"on_each_member's_sign": {"agree": 3, "disagree": 0}, "on_each_pair's_order": {"agree": 2, "disagree": 1}, "mean_difference": -0.0933, "mean_absolute_difference_as_percent_of_the_mean_size": 1.9, "mean_absolute_difference_in_changes_between_members_as_percent_of_their_mean_size": 158.3}, "B2GP-PLYP-D3(BJ) against ωB97M-V": {"on_each_member's_sign": {"agree": 3, "disagree": 0}, "on_each_pair's_order": {"agree": 2, "disagree": 0, "too_close_to_tell": 1}, "mean_difference": -0.0533, "mean_absolute_difference_as_percent_of_the_mean_size": 1.5, "mean_absolute_difference_in_changes_between_members_as_percent_of_their_mean_size": 116.7}, "CCSD(T) against ωB97M-V": {"on_each_member's_sign": {"agree": 3, "disagree": 0}, "on_each_pair's_order": {"agree": 2, "disagree": 0, "too_close_to_tell": 1}, "mean_difference": -0.177, "mean_absolute_difference_as_percent_of_the_mean_size": 3.6, "mean_absolute_difference_in_changes_between_members_as_percent_of_their_mean_size": 225.0}}}]}